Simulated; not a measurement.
{"formula": "CsTmCdTe3", "space_group": "Cmcm", "property": "surface energy and band edges", "of": {"face": "(0 2 1)", "termination": "half a plane of Tm, with Te at 0.83 Å beneath it as cut"}, "method": {"name": "r²SCAN+rVV10 on a slab, with HSE06 for the band edges that are marked so", "program": "our DFT code", "known_error": "In our tests on ten faces, ionisation energies were on average 0.4 eV off in HSE06 and 0.8 in r²SCAN, and up to 1.1 and 1.7 too low (MgO), and seven faces' affinities 0.3 and 0.4 eV off on average, and up to 0.9 and 1.2; the surface energy is untested."}, "notes": ["The band edges are the crystal's own, and leave out the face's states in the gap.", "The cut leaves half of one plane on each side, and a face that ends in a whole plane can have very different values.", "The cut breaks 9.4 Cs–Te (3.82 to 4.02 Å) and 4.7 Tm–Te (3.08 to 3.11 Å) bonds per nm², for the two new faces together.", "The band edges leave out the 4f levels of Tm, which may really lie in the gap and set the ionisation energy or the affinity.", "The slab is bare and stoichiometric. A learned potential (PET-OMat) chose its cut and starting positions, from which r²SCAN+rVV10 relaxed it, with its middle held. A reconstruction may have been missed.", "The remaining notes are on the crystal's structure and ground state.", "Tm is calculated as trivalent, with its 4f electrons held in the core, so their moment and levels are left out. Its PAW file is pslibrary's, regenerated with an added f projector that was set by agreement with VASP.", "Tm's empty 4f level may really lie below the conduction band, and narrow the gap.", "The gap in r²SCAN+rVV10 is typically 20 to 30% too narrow, by our tests.", "With spin–orbit coupling a gap in r²SCAN+rVV10 is usually too narrow, so it needn't be nearer the real one than the gap without.", "The ground state's values with spin–orbit coupling are our DFT code's without it, plus the changes that VASP finds in r²SCAN, since our DFT code can't add it with our PAW files that hold 4f electrons in the core."], "caution": "Some of these results are doubtful; see the notes after them.", "structure": {"cell": {"a": 4.453, "b": 16.736, "c": 11.683}, "sites": [["Cs", "4c", 0, 0.2509, 0.25], ["Tm", "4a", 0, 0, 0], ["Cd", "4c", 0, 0.5418, 0.25], ["Te", "4c", 0, 0.9363, 0.25], ["Te", "8f", 0, 0.3766, 0.5427]], "relaxed_in": "r²SCAN+rVV10", "starting_structure": "a measured one from the Crystallography Open Database", "slab": {"atoms": 72, "thickness_A": 20.4, "surface_cell": {"a": 8.91, "b": 14.54, "gamma": 81.2}}}, "values": {"surface_energy_J_per_m2": 0.53, "ionisation_energy_eV": 4.08, "electron_affinity_eV": 2.23, "ionisation_energy_hse06_eV": 4.26, "electron_affinity_hse06_eV": 2.06, "gap_at_face_eV": 1.66, "empty_surface_states_below_conduction_bottom_eV": 0.18, "tensile_surface_stress_averaged_over_directions_N_per_m": 0.0, "outer_atoms_move_out_from_slab_middle_A": {"Tm": -0.66}}, "ground_state": {"method": "r²SCAN+rVV10", "program": "our DFT code", "energy_above_hull_meV_per_atom": 0, "magnetic_order_without_4f_moments": "none"}, "notes_on_the_results": {"notes": ["The values leave out spin–orbit coupling, which takes the crystal's gap from 1.84 to 1.59 eV, and can move both band edges.", "Another cut of this face, which the learned potential puts about as low or lower, wasn't calculated to the end or failed a check.", "The remaining notes are on the crystal's structure and ground state.", "The ground state's band edges weren't searched for again with spin–orbit coupling, so its gap with that may be too wide."]}, "run_times": {"this_property": ["The learned potential PET-OMat, first guess at the structure, which DFT may not use (12 atoms): 10 s on 4 vCPUs (AMD EPYC).", "The learned potential PET-OMat, screening and relaxations of candidate slabs, 3 runs (at most 128 atoms): from 82 s (1 face) to 4.1 min (15 faces) on 16 vCPUs, summing to 7.1 min.", "Our DFT code, r²SCAN+rVV10 relaxation in a fixed cell (48 atoms, 4 k-points, cell with vacuum, 6 steps): 2.2 min on 16 vCPUs (Intel Xeon).", "Our DFT code, r²SCAN+rVV10 single point (48 atoms, 6 k-points, cell with vacuum): 68 s on 16 vCPUs (Intel Xeon).", "Our DFT code, r²SCAN+rVV10 single point (24 atoms, 18 k-points): 21 s on 4 vCPUs (Intel Xeon 6975P-C).", "Our DFT code, r²SCAN+rVV10 relaxation in a fixed cell, 5 runs (4 k-points, cell with vacuum): from 51 s (36 atoms, 7 steps) to 1.7 min (72 atoms, 5 steps) on 16 vCPUs (AMD EPYC), summing to 6.2 min.", "Our DFT code, r²SCAN+rVV10 single point, 12 runs: from 12 s (24 atoms, 24 k-points) to 3.3 min (36 atoms, 52 k-points, cell with vacuum) on 16 vCPUs (AMD EPYC), summing to 11 min.", "Our DFT code, r²SCAN+rVV10 single point, 2 runs (12 atoms): 19 s (30 k-points) and 19 s (40 k-points) on 4 vCPUs (AMD EPYC).", "Our DFT code, r²SCAN+rVV10 single point with band energies, 3 runs (cell with vacuum): from 1.9 min (60 atoms, 5 k-points, bands at 15 k-points) to 3.4 min (72 atoms, 6 k-points, bands at 17 k-points) on 16 vCPUs (AMD EPYC), summing to 8.3 min.", "Our DFT code, r²SCAN+rVV10 single point with band energies, 2 runs (12 atoms, bands at 1 k-point): 13 s (20 k-points) and 16 s (24 k-points) on 4 vCPUs (AMD EPYC).", "Our DFT code, HSE06 single point with band energies (12 atoms, 24 k-points, bands at 1 k-point): 2.4 min on 16 vCPUs (AMD EPYC).", "Our DFT code, HSE06 single point, 3 runs (cell with vacuum): from 15 min (36 atoms, 3 k-points) to 80 min (48 atoms, 2 k-points) on 32 vCPUs (AMD EPYC), summing to 2.5 h.", "Together these used 89 vCPU-hours.", "These runs were for 4 cuts of its faces together."]}}